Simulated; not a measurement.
{"formula": "CoAl2Si2", "space_group": "C2/m", "property": "Raman spectrum", "method": {"name": "harmonic modes at Γ, from force constants by perturbation theory in r²SCAN", "program": "The DFT code, with our own scripts for the modes and their symmetries", "known_error": "In our tests on 8 metals, half of 23 measured Raman lines were met within 2.1%, but three were 13 to 15% off."}, "notes": ["Only a few kinds of bond are examined in naming a mode's motion, so it may also stretch others.", "The lines' areas aren't calculated.", "The k-points can move a metal's low modes far: in our tests a denser mesh raised one by half in one metal, and made a large imaginary one real in another.", "The remaining notes are on the crystal's structure and ground state.", "r²SCAN puts the magnetic metals Cr, Fe and Co too low in energy beside many of their compounds, so one that has been made can seem unstable, most of all where that element is among its competing phases."], "caution": "Some of these results are doubtful; see the notes after them.", "values": {"lines_allowed_by_symmetry": 15, "strongest_line_cm-1": null, "strongest_line_percent_of_area": null, "strongest_line_efficiency_1e-9_per_cm_per_sr": null, "total_efficiency_1e-9_per_cm_per_sr": null, "lines": [{"frequency_cm-1": 118, "symmetry": "Bg", "kinetic_energy_and_motion": "Al 45%, Co 44%"}, {"frequency_cm-1": 133, "symmetry": "Ag", "kinetic_energy_and_motion": "Al 47%, Co 32%, Si 21%"}, {"frequency_cm-1": 185, "symmetry": "Ag", "kinetic_energy_and_motion": "Al 84%"}, {"frequency_cm-1": 219, "symmetry": "Ag", "kinetic_energy_and_motion": "Co 44%, Si 29%, Al 27%"}, {"frequency_cm-1": 231, "symmetry": "Bg", "kinetic_energy_and_motion": "Al 70%, Co 22%"}, {"frequency_cm-1": 240, "symmetry": "Ag", "kinetic_energy_and_motion": "Al 70%, Co 18%"}, {"frequency_cm-1": 252, "symmetry": "Bg", "kinetic_energy_and_motion": "Si 43%, Al 39%, Co 18%"}, {"frequency_cm-1": 284, "symmetry": "Ag", "kinetic_energy_and_motion": "Co 52%, Al 27%, Si 21%"}, {"frequency_cm-1": 317, "symmetry": "Ag", "kinetic_energy_and_motion": "Al 54%, Si 26%, Co 20%"}, {"frequency_cm-1": 335, "symmetry": "Bg", "kinetic_energy_and_motion": "Si 77%, Al 21%"}, {"frequency_cm-1": 340, "symmetry": "Ag", "kinetic_energy_and_motion": "Si 81%; stretches Co–Si"}, {"frequency_cm-1": 349, "symmetry": "Bg", "kinetic_energy_and_motion": "Si 60%, Al 25%; stretches Co–Si"}, {"frequency_cm-1": 376, "symmetry": "Ag", "kinetic_energy_and_motion": "Si 82%, Al 16%"}, {"frequency_cm-1": 409, "symmetry": "Ag", "kinetic_energy_and_motion": "Si 61%, Al 28%; stretches Co–Si"}, {"frequency_cm-1": 440, "symmetry": "Ag", "kinetic_energy_and_motion": "Si 63%, Al 33%"}], "optical_modes_by_where_symmetry_allows_them": {"Raman": "10Ag + 5Bg", "infrared": "4Au + 8Bu"}}, "structure": {"cell": {"a": 8.423, "b": 3.675, "c": 9.063, "beta": 96.22}, "sites": [["Co", "4i", 0.1916, 0, 0.3148], ["Al", "4i", 0.0963, 0, 0.6924], ["Al", "4i", 0.4111, 0, 0.8432], ["Si", "4i", 0.2944, 0, 0.0931], ["Si", "4i", 0.3617, 0, 0.5362]], "relaxed_in": "r²SCAN", "starting_structure": "a calculated one from the Alexandria database"}, "ground_state": {"method": "r²SCAN", "program": "dft", "energy_above_hull_meV_per_atom": 75, "magnetic_order": "none"}, "notes_on_the_results": {"notes": ["In r²SCAN the crystal has no gap, so any laser would be in resonance.", "A separate calculation of its harmonic spectrum, by frozen waves, found no imaginary mode at its own wavevectors."]}, "run_times": {"this_property": ["r²SCAN DFPT Γ-point phonons with their ground state (10 atoms, 648 k-points): 12 min on 16 vCPUs (Intel Xeon)."]}}